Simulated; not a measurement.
{"formula": "NdAlGe", "space_group": "I4_1md", "property": "the elastic constants, and the bulk, shear and Young's moduli, in HSE06+D3", "method": {"name": "small strains in HSE06, starting from the crystal as relaxed in HSE06+D3", "program": "dft", "run_in": "HSE06+D3", "as_run": ["The DFT code strained the relaxed crystal in HSE06+D3. Its stresses are corrected for a coarse k-mesh by runs of r²SCAN+rVV10. r²SCAN+rVV10 has next to no gap there, so a second coarse mesh checks that correction."], "in_general": "The crystal is relaxed in HSE06, with D3 dispersion if its ground state is in HSE06+D3 or has layers, chains or molecules, and strained slightly along each independent direction, in its magnetic order. Each cell's atoms are relaxed on a coarse k-mesh, and r²SCAN's change of stress on a fine one corrects for that, except in magnetic, correlated or nearly gapless insulators. The moduli are Hill's means at 0 K. The DFT code relaxes the crystal and each strained cell's atoms, and gives the stresses. Our own scripts combine them and fit the constants.", "caveats": ["Those differ slightly, which adds to the error of any difference between the runs, and can by itself fail a check.", "Our PAW files hold the 4f electrons of Nd in the core, as those of a trivalent ion, so its 4f moments and levels are left out unless a method treats that shell by name."]}, "notes": ["The DFT code strained the relaxed crystal in HSE06+D3. Its stresses are corrected for a coarse k-mesh by runs of r²SCAN+rVV10. r²SCAN+rVV10 has next to no gap there, so a second coarse mesh checks that correction."], "values": {"bulk_modulus_in_HSE06+D3_in_GPa": 93, "shear_modulus_in_HSE06+D3_in_GPa": 70, "Young's_modulus_in_HSE06+D3_in_GPa": 167}, "structure": {"cell": {"a": 4.182, "c": 14.481}, "sites": [["Nd", "4a", 0, 0, 0], ["Al", "4a", 0, 0, 0.4162], ["Ge", "4a", 0, 0, 0.5822]], "relaxed_in": "HSE06+D3", "starting_structure": "a calculated one from the Materials Project"}, "notes_on_the_results": {"notes": ["Elastic constants in GPa (atoms relaxed under strains of about 2%, x along a and y in the plane of a and b): C₁₁ = 151, C₁₂ = 55.8, C₁₃ = 54.2, C₃₃ = 215, C₄₄ = 75.7, C₆₆ = 86.9.", "A polycrystal, by Hill's mean: bulk modulus 92.9 GPa, shear modulus 69.5 GPa, Young's modulus 167 GPa, Poisson's ratio 0.20.", "With 243 k-points on the coarse mesh in place of 147, the bulk and shear moduli are 92.8 and 69.7 GPa, and single strains' stiffnesses move by up to 2%.", "Held at HSE06+D3's lattice and not its own, and with its atoms relaxed, r²SCAN+rVV10 gives a bulk modulus of 102 GPa and a shear modulus of 69.3 GPa."], "on_the_method": {"caveats": ["With 243 k-points on the coarse mesh in place of 147, the bulk and shear moduli are 92.8 and 69.7 GPa, and single strains' stiffnesses move by up to 2%."]}}, "run_times": {"this_calculation": ["r²SCAN+rVV10 relaxation in a fixed cell for the elastic constants, 5 runs (6 atoms, 16×16×16 k-mesh): from 36 s to 3.5 min (both of those: 4 steps) on 16 vCPUs, summing to 12 min.", "HSE06+D3 relaxation in a fixed cell for the elastic constants, 4 runs (6 atoms, 147 k-points): from 1.8 min (3 steps) to 7.2 min (7 steps) on 16 vCPUs (AMD EPYC), summing to 16 min.", "r²SCAN+rVV10 single point for the elastic constants, 8 runs (6 atoms): from 7 s (147 k-points) to 10 s (243 k-points) on 4 vCPUs (AMD EPYC), summing to 67 s.", "r²SCAN+rVV10 single point for the elastic constants, 4 runs (6 atoms, 16×16×16 k-mesh): 15 to 30 s each on 16 vCPUs (AMD EPYC), summing to 88 s.", "HSE06+D3 single point for the elastic constants, 4 runs (6 atoms, 243 k-points): 84 s to 4.2 min each on 16 vCPUs, summing to 12 min.", "Together these used 11 vCPU-hours."]}}